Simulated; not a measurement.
{"formula": "CuPdSbS3", "space_group": "P2_12_12_1", "property": "point defect", "of": {"defect": "Pd vacancy"}, "method": {"name": "HSE06 supercell at one k-point, with the atoms held where r²SCAN left them after a search in PBEsol, and corrected for its size", "program": "VASP 6.6.1, with our DFT code for the band gap and the permittivities, and pydefect 0.10.1 for the correction"}, "notes": ["Charges from +2 to −2 were calculated, in a supercell of 96 atoms whose images lie 12.6 Å apart. There, at one mean-value k-point, away from Γ, VASP relaxed 28 defect structures with PBEsol, and then, with r²SCAN, the best at each charge that the defect held. A relaxation stops, often at its first step in the second functional, once it is predicted to gain under 4 meV more in the first or 8 meV in the second, and that gain is counted. One that runs out of steps may have up to 50 meV left. The size correction (after Kumagai and Oba) uses a static permittivity of 20 to 29 by axis.", "At a charge of 0 or above, the vacancy's holes can bond the anions around it in many ways. So further starting structures brought those anions together, or moved one towards the empty site. The most promising new structures, if any, were also relaxed in r²SCAN, and count where it finds them clearly lower. A still lower one isn't ruled out.", "The remaining notes are on the crystal's structure and ground state.", "r²SCAN puts Cu's and Ag's filled d levels too high, so such a compound's gap is typically 0.6 to 1.1 eV too narrow, and can close."], "caution": "Some of these results are doubtful; see the notes after them.", "structure": {"cell": {"a": 5.013, "b": 7.557, "c": 12.714}, "sites": [["Cu", "4a", 0.0266, 0.1184, 0.4361], ["Pd", "4a", 0.0059, 0.6303, 0.7508], ["Sb", "4a", 0.0417, 0.1241, 0.1278], ["S", "4a", 0.2203, 0.1284, 0.9134], ["S", "4a", 0.2284, 0.6295, 0.9161], ["S", "4a", 0.2491, 0.379, 0.7054]], "relaxed_in": "r²SCAN", "starting_structure": "a calculated one from the Open Quantum Materials Database"}, "values": {"host_band_gap_eV": 1.34, "stable_charges": null, "transition_levels": [{"charges": "+1/0", "above_valence_band_eV": null, "below_conduction_band_eV": null}, {"charges": "0/-1", "above_valence_band_eV": 0.29, "below_conduction_band_eV": 1.05}, {"charges": "-1/-2", "above_valence_band_eV": null, "below_conduction_band_eV": null}]}, "ground_state": {"method": "r²SCAN", "program": "our DFT code", "energy_above_hull_meV_per_atom": 0, "magnetic_order": "none"}, "notes_on_the_results": {"notes": ["VASP then ran HSE06 on five of the defect's structures and on the perfect cell, with the atoms held. Those are the states that were stable in r²SCAN or might become so, and the hybrid hasn't tested any other charge. The valence-band top is the perfect cell's highest level, moved by r²SCAN's step from its k-point to the true top, and the gap of 1.3 eV is HSE06's by our DFT code. These values leave out spin–orbit coupling, which narrows the ground state's gap by 0.03 eV.", "A carrier is widely spread in the hybrid. In so small a cell its exchange with itself and the size correction then make its level too deep, so that isn't settled.", "A hybrid can put a charge's structures and spins in another order than r²SCAN does, and tends to favour bonds between anions. So any other one that r²SCAN had relaxed was to be repeated too, if by r²SCAN's differences of energy it would come within 0.2 eV of being stable in HSE06, or within 0.8 eV where it has more such bonds than r²SCAN's choice. That added two runs, at a charge of +1 and 0, but none of them changes the stable states.", "The level (0/−1) lies 0.29 eV above the valence-band top and 1.05 eV below the conduction-band bottom.", "At a charge of −2, its 4 nearest S (at first 2.33 to 2.38 Å away) move by under 0.05 Å on average. At a charge of −1, with one unpaired electron and 53% of the atoms' spin on two S and one Cu, its 4 nearest S (at first 2.33 to 2.38 Å away) move by under 0.05 Å on average. At a charge of 0, its 4 nearest S (at first 2.33 to 2.38 Å away) move by up to 0.2 Å outwards and 0.6 Å inwards, and two S have formed a bond of 2.21 Å. At a charge of +1, with one unpaired electron and 48% of the atoms' spin on two Cu and four S, its 4 nearest S (at first 2.33 to 2.38 Å away) move by up to 0.2 Å outwards and 0.5 Å inwards, and two S have formed a bond of 2.19 Å.", "At a charge of +1, HSE06 leaves a force of 0.8 eV/Å, net of any in the perfect cell, on an atom, so that state might gain up to some tenths of an eV by relaxing. At a charge of +1 a carrier has a wide orbital, which in so small a cell gains up to 0.07 eV too much by exchange with itself, so it may be bound that much less.", "The study in r²SCAN has these doubts, which the hybrid hasn't tested. With the Fermi level at the valence-band top, Cu on Pd's site and a distant vacancy of Cu together may cost less, so there this vacancy may turn into such a pair.", "Separate calculations, on this crystal or similar ones, suggest that, at a charge of 0 or −1, the vacancy may have a lower structure than this search found, in which an atom of another element has left its own site for the empty one. So the values that this is estimated to change most aren't given, and others may be off by some tenths of an eV. The other values and notes are for the structures that were found, which may persist behind a barrier that wasn't calculated."], "on_the_method": {"known_error": "This sort of defect wasn't checked systematically, but donors' levels deeper than 0.1 eV were 0.3 eV from measured ones on average, and anion vacancies' 0.5 eV."}}, "run_times": {"this_property": ["Our DFT code, r²SCAN single point (24 atoms, 24 k-points): 25 s on 4 vCPUs (Intel Xeon 6975P-C).", "Our DFT code, HSE06 single point with band energies (24 atoms, 54 k-points, bands at 3 k-points): 5.2 min on 32 vCPUs (Intel Xeon).", "Our DFT code, r²SCAN single point with band energies (24 atoms, 48 k-points, bands at 4 k-points): 47 s on 4 vCPUs (Intel Xeon).", "Our DFT code, r²SCAN DFPT Γ-point phonons, permittivity and Born charges with their ground state (24 atoms, 96 k-points, further k-points of its own for the field's response): 9.1 min on 16 vCPUs (Intel Xeon).", "pydefect, finite-size charge corrections, 34 runs: 2 to 5 s each on 4 vCPUs, summing to 89 s.", "Its runs, timed or not, include those on the perfect crystal, and the semilocal search for the defect's structures."]}}